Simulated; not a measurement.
{"formula": "LiTaSe3", "space_group": "C2", "property": "effective masses", "method": {"name": "r²SCAN without spin–orbit coupling or phonons, as the bare bands' conductivity masses, averaged over each edge's carriers at 300 K", "program": "The DFT code and BoltzTraP2 26.3.1", "known_error": "In our tests against HSE06 with spin–orbit coupling, r²SCAN's mean masses were 8% off for the electrons of 12 semiconductors and 13% off for the holes of nine, which were mostly too light."}, "notes": ["A carrier's mass is the harmonic mean over directions.", "The distance to the next band is the least at one k-point, among the states within 0.1 eV of the edge.", "Spin–orbit coupling on its heavy atoms can change the masses markedly.", "Coordinates of k are in the reciprocal axes of the conventional cell."], "values": {"electron_mass_mₑ": 0.77, "electron_masses_by_direction_mₑ": {"along b": 0.32, "at 30° from the normal to the ab plane": 2.0, "at 7° from [10−1]": 4.4}, "electron_density_of_states_mass_mₑ": 1.4, "effective_density_of_conduction_states_at_300_K_per_cm3": 4.3e+19, "conduction_bottom_at": "zone-boundary point k = (1, 0, 0)", "distance_to_the_next_conduction_band_eV": 0.18, "hole_mass_mₑ": 1.1, "hole_masses_by_direction_mₑ": {"along b": 0.69, "at 27° from [101]": 1.2, "at 12° from [10−1]": 1.9}, "hole_density_of_states_mass_mₑ": 4.0, "effective_density_of_valence_states_at_300_K_per_cm3": 2e+20, "valence_top_at": "near k = (0.73, 0.09, −0.52)", "distance_to_the_next_valence_band_eV": 0.01}, "structure": {"cell": {"a": 16.657, "b": 3.599, "c": 8.131, "beta": 105.45}, "sites": [["Li", "2a", 0, 0, 0], ["Li", "2b", 0, 0.0035, 0.5], ["Ta", "4c", 0.1495, 0.4739, 0.819], ["Se", "4c", -0.0001, 0.4974, 0.2486], ["Se", "4c", 0.1741, 0.9999, 0.6165], ["Se", "4c", 0.1719, 0.007, 0.0627]], "relaxed_in": "r²SCAN", "starting_structure": "a calculated one from the Alexandria database"}, "ground_state": {"method": "r²SCAN", "program": "dft", "energy_above_hull_meV_per_atom": 0, "magnetic_order": "none"}, "notes_on_the_results": {"notes": ["The remaining notes are on the crystal's structure and ground state.", "At its size, the gap in r²SCAN is typically 20 to 40% too narrow, by our tests, and can be under half the real one."]}, "run_times": {"this_property": ["r²SCAN single point with band energies, 5 runs (10 atoms, 108 k-points): from 15 s to 49 s (both of those: bands at 320 k-points) on 16 vCPUs, summing to 2.1 min.", "r²SCAN single point with band energies, 2 runs (10 atoms, 108 k-points): 32 s (bands at 1 k-point) and 47 s (bands at 30 k-points) on 4 vCPUs (Intel Xeon).", "BoltzTraP2, band interpolation and Boltzmann transport (10 atoms, 6 bands, 586 irreducible k-points): 30 s on 4 vCPUs (AMD EPYC).", "Together these used 41 vCPU-minutes."]}}